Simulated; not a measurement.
{"formula": "HfCoP", "space_group": "Pnma", "property": "surface energy and work function", "of": {"face": "(1 0 0)", "termination": "P, with Co at 0.55 Å beneath it as cut"}, "method": {"name": "r²SCAN on a slab", "program": "dft", "known_error": "In our r²SCAN tests, work functions were 0.2 eV too low on average and up to 0.7 (37 faces of 16 crystals), and five elements' mean surface energies within 21% of measurement; compounds' are untested."}, "notes": ["The slab has no spin, so any moment that Co would take up at the face is left out.", "The surface stress is rough: in our test on one face of a metal, it went from 0.8 to 1.9 N/m with the mesh and the thickness.", "The cut breaks 23.3 Hf–Co (2.94 Å), 23.3 Hf–P (2.63 Å), 7.8 Co–P (2.43 Å) and 7.8 Hf–Hf (3.26 Å) bonds per nm², for the two new faces together.", "The slab is bare and stoichiometric. A learned potential (PET-OMat) chose its cut and starting positions, from which r²SCAN relaxed it. A reconstruction may have been missed, and no other thickness was tried.", "The values leave out spin–orbit coupling."], "structure": {"cell": {"a": 6.241, "b": 3.652, "c": 7.049}, "sites": [["Hf", "4c", 0.0199, 0.25, 0.1832], ["Co", "4c", 0.1382, 0.25, 0.5619], ["P", "4c", 0.273, 0.25, 0.8855]], "relaxed_in": "r²SCAN", "starting_structure": "a calculated one from the Materials Project", "slab": {"atoms": 24, "thickness_A": 12.5, "surface_cell": {"a": 3.65, "b": 7.05, "gamma": 90.0}}}, "values": {"surface_energy_J_per_m2": 2.53, "work_function_eV": 4.67, "tensile_surface_stress_averaged_over_directions_N_per_m": 1.4, "outer_atoms_move_out_from_slab_middle_A": {"P": -0.14}}, "ground_state": {"method": "r²SCAN", "program": "dft", "energy_above_hull_meV_per_atom": 0, "magnetic_order": "none"}, "run_times": {"this_property": ["The learned potential PET-OMat, first guess at the structure, which DFT may not use (12 atoms): 11 s on 4 vCPUs (AMD EPYC).", "The learned potential PET-OMat, screening and relaxations of candidate slabs, 3 runs (at most 112 atoms): from 34 s (1 face) to 3.3 min (13 faces) on 16 vCPUs (AMD EPYC), summing to 4.6 min.", "r²SCAN relaxation in a fixed cell, 3 runs (cell with vacuum): from 33 s (24 atoms, 60 k-points, 6 steps) to 1.9 min (60 atoms, 24 k-points, 5 steps) on 16 vCPUs (AMD EPYC), summing to 3.2 min.", "r²SCAN single point, 6 runs: from 23 s (12 atoms, 1,350 k-points) to 2.1 min (60 atoms, 48 k-points, cell with vacuum) on 16 vCPUs (AMD EPYC), summing to 4.7 min.", "Together these used 3.3 vCPU-hours.", "These runs were for 3 cuts of its faces together."]}}